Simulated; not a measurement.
{"formula": "Sr2LuIrO6", "space_group": "P2_1/c", "property": "surface energy and work function", "of": {"face": "(0 0 1)", "terminations": ["O, with 2 Sr at 0.10 Å beneath it as cut", "2 O, with LuIr at 0.27 Å beneath it as cut"]}, "method": {"name": "r²SCAN on a slab", "program": "dft", "known_error": "In our r²SCAN tests on four faces of Fe and Ni, work functions were 0.25 to 1.0 eV too low, and Fe's mean surface energy matched measurement; other magnets' are untested."}, "notes": ["The slab was started in the crystal's magnetic order, and no other was tried at the face.", "The surface stress is rough: in our test on one face of a metal, it went from 0.8 to 1.9 N/m with the mesh and the thickness.", "The moments are sizes, for each element's outermost atoms, however deep those lie. Each is within a sphere whose radius is about 0.4 of its atom's shortest bond, so a change in that bond at the face changes the value by that alone.", "The cut breaks 18.2 Sr–O (2.56 to 2.87 Å), 3.0 Ir–O (1.96 Å) and 3.0 Lu–O (2.16 Å) bonds per nm², for the two new faces together.", "The slab's two sides differ, so its energy and stress are their means, and any pair of numbers is in the order of the terminations.", "The slab is bare and stoichiometric. A learned potential (PET-OMat) chose its cut and starting positions, from which r²SCAN relaxed it, with its middle held. A reconstruction may have been missed, and no other thickness was tried.", "The values leave out spin–orbit coupling.", "The remaining notes are on the crystal's structure and ground state.", "Without a U, r²SCAN can turn an insulating oxide or halide with moments into a metal.", "The magnetic orders were compared without spin–orbit coupling, which is strong on Ir, and can change which is lowest.", "r²SCAN can give a metal moments that are too large, or that the real one lacks, and can choose the wrong order."], "caution": "The crystal's structure or ground state is in some doubt; see the notes after the results.", "structure": {"cell": {"a": 5.744, "b": 5.744, "c": 9.919, "beta": 125.1}, "sites": [["Sr", "4e", 0.2566, 0.0278, 0.7511], ["Lu", "2a", 0, 0, 0], ["Ir", "2d", 0.5, 0, 0.5], ["O", "4e", 0.1993, 0.0107, 0.2626], ["O", "4e", 0.2641, 0.7068, 0.0327], ["O", "4e", 0.3287, 0.2301, 0.0338]], "relaxed_in": "r²SCAN", "starting_structure": "a calculated one from the Materials Project", "slab": {"atoms": 40, "thickness_A": 16.2, "surface_cell": {"a": 5.74, "b": 5.74, "gamma": 90.0}}}, "values": {"mean_surface_energy_J_per_m2": 1.29, "work_function_eV": [2.81, 4.03], "mean_tensile_surface_stress_averaged_over_directions_N_per_m": 0.5, "outer_atoms_move_out_from_slab_middle_A": [{"O": 0.01}, {"O": {"least": -0.28, "greatest": -0.07}}], "moment_within_spheres_of_topmost_atoms_μB": [{"Ir": 0.82}, {"Ir": 0.74}], "their_moment_within_spheres_in_the_crystal_μB": [{"Ir": 0.85}, {"Ir": 0.85}]}, "ground_state": {"method": "r²SCAN", "program": "dft", "energy_above_hull_meV_per_atom": 0, "magnetic_order": "ferromagnetic"}, "notes_on_the_results": {"notes": ["The remaining notes are on the crystal's structure and ground state.", "The gap depends on the magnetic order: on the k-points of the final runs in r²SCAN, an order with opposed spins at +18.1 meV per Ir has a gap of about 0.3 eV, where the given order has none.", "Spin–orbit coupling takes the ground state's density of states at the Fermi level from 0.32 to 0.24 per eV per atom.", "By the formula's charges, its Ir has four 5d electrons, and in an octahedron spin–orbit coupling usually leaves such an ion with no moment (J = 0). So the real crystal may well have no moments on Ir, and no order of them. In our tests K₂OsBr₆ and Ba₂YIrO₆ kept their moments even with the coupling, though both are really non-magnetic (Warzanowski et al., doi:10.1103/PhysRevB.108.125120, 2023; and Hammerath et al., arXiv:1707.06027, 2017)."]}, "run_times": {"this_property": ["The learned potential PET-OMat, first guess at the structure, which DFT may not use (20 atoms): 8 s on 4 vCPUs (AMD EPYC).", "The learned potential PET-OMat, screening and relaxations of candidate slabs, 3 runs (at most 96 atoms): from 2.2 min (1 face) to 11 min (14 faces) on 16 vCPUs (AMD EPYC), summing to 16 min.", "r²SCAN relaxation in a fixed cell, 4 runs (40 atoms, spin-polarised, cell with vacuum): from 2.6 min (35 k-points, 7 steps) to 5.1 min (49 k-points, 10 steps) on 16 vCPUs (AMD EPYC), summing to 15 min.", "r²SCAN single point, 7 runs (spin-polarised): from 70 s (20 atoms, 800 k-points) to 6.4 min (40 atoms, 70 k-points, cell with vacuum) on 16 vCPUs, summing to 22 min.", "Together these used 14 vCPU-hours.", "These runs were for 4 cuts of its faces together."]}}